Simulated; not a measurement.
{"formula": "La4MgIn2", "space_group": "R-3m", "property": "Bader charges", "method": {"name": "r²SCAN, with Bader's analysis of the density", "program": "our DFT code", "known_error": "In our tests on over 100 crystals, our DFT code's and VASP's mean charges of an element differed by 0.01 e in the median, and by about 0.3 e at most, in perchlorates, where our DFT code's match a calculation with all the electrons."}, "notes": ["Sites are numbered by element in the order of the structure's list, and are given only where an element's atoms differ by 0.05 e or more.", "A Bader charge is not an oxidation state: in a salt it's usually smaller, and in an alloy it also counts how the atoms share the space.", "Our own script averages the atoms' charges, and gives any maximum of the density on a bond between two like atoms of a non-metal or metalloid to those atoms.", "Electrons between the atoms, as in an electride, count as an atom's unless the density has a maximum there."], "caution": "The crystal's structure or ground state is in some doubt; see the notes after the results.", "structure": {"cell": {"a": 5.534, "c": 26.524}, "sites": [["La", "6c", 0, 0, 0.132], ["La", "6c", 0, 0, 0.3854], ["Mg", "3a", 0, 0, 0], ["In", "6c", 0, 0, 0.2574]], "relaxed_in": "r²SCAN", "starting_structure": "a calculated one from the Alexandria database"}, "values": {"mean_charges_e": {"La": 0.96, "Mg": 0.28, "In": -2.07}, "charges_of_unlike_sites_e": {"La1": 0.86, "La2": 1.07}, "mean_basin_volumes_Å3": {"La": 30.9, "Mg": 20.8, "In": 45.0}}, "ground_state": {"method": "r²SCAN", "program": "our DFT code", "energy_above_hull_meV_per_atom": 72, "magnetic_order": "antiferromagnetic", "kind_of_order_is_decided_in_this_method": false}, "notes_on_the_results": {"notes": ["The remaining notes are on the crystal's structure and ground state.", "The magnetic order is undecided, since the lowest states are too close to rank with confidence. DFT often gives a metal weak moments that the real one lacks, so this one's may not be real."]}, "run_times": {"this_property": ["Our DFT code, r²SCAN single point with Bader charges (14 atoms, 196 k-points, spin-polarised): 34 s on 16 vCPUs (AMD EPYC)."]}}